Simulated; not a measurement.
{"formula": "ZrOTe", "space_group": "P4/nmm", "property": "point defect", "of": {"defect": "Te vacancy"}, "method": {"name": "HSE06 supercell at one k-point, with the atoms held where r²SCAN+rVV10 left them after a search in PBEsol, and corrected for its size", "program": "VASP 6.6.1, with our DFT code for the band gap and the permittivities, and pydefect 0.10.1 for the correction", "known_error": "Seven anion vacancies' levels were 0.5 eV from measured ones on average."}, "notes": ["Charges from +2 to 0 were calculated, in a supercell of 48 atoms whose images lie 10.3 Å apart. There, at one mean-value k-point, away from Γ, VASP relaxed five defect structures with PBEsol, and then, with r²SCAN+rVV10, the best at each charge that the defect held. A relaxation stops, often at its first step in the second functional, once it is predicted to gain under 4 meV more in the first or 8 meV in the second, and that gain is counted. One that runs out of steps may have up to 50 meV left. The size correction (after Kumagai and Oba) uses a static permittivity of 11 to 24 by axis.", "The remaining notes are on the crystal's structure and ground state.", "With spin–orbit coupling a gap in r²SCAN+rVV10 is usually too narrow, so it needn't be nearer the real one than the gap without."], "caution": "Some of these results are doubtful; see the notes after them.", "structure": {"origin_choice": 2, "cell": {"a": 3.646, "c": 8.987}, "sites": [["Zr", "2c", 0.25, 0.25, 0.1334], ["O", "2a", 0.75, 0.25, 0], ["Te", "2c", 0.25, 0.25, 0.6818]], "relaxed_in": "r²SCAN+rVV10", "starting_structure": "a calculated one from the Alexandria database"}, "values": {"host_band_gap_eV": 1.29, "stable_charges": null, "transition_levels": [{"charges": "+2/0", "above_valence_band_eV": null, "below_conduction_band_eV": null}]}, "ground_state": {"method": "r²SCAN+rVV10", "program": "our DFT code", "energy_above_hull_meV_per_atom": 21, "magnetic_order": "none"}, "notes_on_the_results": {"notes": ["VASP then ran HSE06 on two of the defect's structures and on the perfect cell, with the atoms held. Those are the states that were stable in r²SCAN or might become so, and the hybrid hasn't tested any other charge. The valence-band top is the perfect cell's highest level, moved by r²SCAN's step from its k-point to the true top, and the gap of 1.3 eV is HSE06's by our DFT code. These values leave out spin–orbit coupling, which narrows the ground state's gap by 0.23 eV.", "As the Fermi level rises through the gap, the defect's charge seems to go from +2 to 0. (+2/0) isn't settled: at a charge of +1, not every starting structure settled in the search for a distortion that traps its electron. Whatever that state's energy, the charges +2 and 0 cross 1.06 eV above the valence-band top and 0.23 eV below the conduction-band bottom. The charge of 0 may not be stable at all, since the state at a charge of +1 may lie lower. No negative state was found to be stable in the gap.", "Counting from the valence-band top, the study from r²SCAN+rVV10's energies, in the same gap, has (+2/0) unsettled at 0.91 eV.", "At a charge of +2, its 4 nearest Zr (at first 3.07 Å away) move about 0.15 Å outwards, its 4 nearest O (at first 3.39 Å away) move about 0.05 Å inwards, and its 4 nearest Te (at first 3.65 Å away) move about 0.25 Å inwards. At a charge of 0, its 4 nearest Zr (at first 3.07 Å away) move by under 0.05 Å on average, its 4 nearest O (at first 3.39 Å away) move about 0.05 Å outwards, and its 4 nearest Te (at first 3.65 Å away) move about 0.2 Å inwards.", "No run was made at a negative charge, since the search stops where PBEsol shows no level of the defect's own for more electrons, so such a state isn't ruled out. Not every starting structure settled in the search for a distortion that traps an electron at a charge of +2, so a lower state at a charge of +1 may have been missed.", "The remaining notes are on the crystal's structure and ground state.", "At its size, the gap in r²SCAN+rVV10 is typically 20 to 40% too narrow, by our tests, and can be under half the real one."]}, "run_times": {"this_property": ["Our DFT code, r²SCAN single point, 2 runs (6 atoms): 6 s (100 k-points) and 6 s (294 k-points) on 4 vCPUs (AMD EPYC).", "Our DFT code, r²SCAN single point with band energies, 2 runs (6 atoms, 196 k-points): 7 s (bands at 17 k-points) and 11 s (bands at 123 k-points) on 4 vCPUs (AMD EPYC).", "Our DFT code, HSE06 single point with band energies (6 atoms, 128 k-points, bands at 2 k-points): 37 s on 16 vCPUs (Intel Xeon).", "Our DFT code, r²SCAN single point with band energies (6 atoms, 144 k-points, bands at 4 k-points): 7 s on 4 vCPUs (Intel Xeon).", "Our DFT code, r²SCAN DFPT Γ-point phonons, permittivity and Born charges with their ground state (6 atoms, 196 k-points, 1,176-point k-mesh for the density and further k-points of its own for the field's response): 56 s on 16 vCPUs (Intel Xeon).", "pydefect, finite-size charge corrections, 5 runs: 2 s each on 4 vCPUs, summing to 10 s.", "Its runs, timed or not, include those on the perfect crystal, and the semilocal search for the defect's structures."]}}